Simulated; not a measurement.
{"material": "amorphous Zn₀.₉Ga₀.₁O₁.₀₅ on 4H-SiC", "family": "amorphous insulators on GaN and silicon carbide", "design": {"channel": "4H-SiC", "host": "Zn", "guest": "Ga", "share": 0.1, "nitrogen": 0}, "what": "band alignment of amorphous Zn₀.₉Ga₀.₁O₁.₀₅ on 4H-SiC(0001)", "method": "The line-up is the mean of 10 stacks in r²SCAN, and the insulator's edges are the median of 6 vibrating cells in dielectric-dependent PBE0. All were quenched with the learned potential PET-MAD. The channel's edges are HSE06's, with spin–orbit coupling. The code is our DFT code, but for the channel's lattice and spin–orbit shift and the permittivity, which are VASP's. The interfaces are abrupt, with no interlayer. A stack has a gap if r²SCAN gives it over 0.3 eV at its one k-point. The others are averaged in, and the barriers are unsound if they are the majority. The optical permittivity is from r²SCAN in VASP.", "check_against_measurements": {"summary": "Barriers for holes were compared with 18 photoemission values from three groups, mostly of simple oxides on GaN. A change of insulator within one group's values was 0.63 eV off, against 1.03 eV for predicting no change, but among the metal oxides alone it was hardly better than predicting no change. Barriers for electrons failed the same check (1.6 eV off, no better than no change), and oxynitrides, the interface's own dipole and the other properties are unchecked.", "properties": {"barrier for holes": {"bar": "missed, with an error in a change of 0.63 eV, where 0.5 was allowed and predicting no change gives 1.03", "least_change_taken_as_resolved": "0.65 eV"}}, "failed": {"barrier for electrons": "an error in a change of 1.63 eV, against a bar of 0.50 and 1.60 for predicting no change"}}, "known_limit": "Against 12 measured cases on GaN and SiC, ten of this method's conduction edges were within about 0.8 eV, as often high as low. MgO's was about 3 eV too low, and that of an oxide of Al and Ti 1.5 eV too high. So a change in the barrier for electrons between insulators was no better than predicting none.", "caveats": ["By our own rule, a cell is partly crystallised if its cations' strongest Bragg peak is over half a perfect crystal's. Glassy ones have 0.15 to 0.4 of it, and some lie between.", "The hybrid's gaps of these glasses can miss those of real films by about 2 eV either way. Silica's is 9.9 eV against a measured 8.9 (Afanas'ev and Stesmans, 2000), and MgO's barriers on GaN are 2.3 eV for holes and 0.1 for electrons, against a measured 1.2 and 2.8 (Supardan and colleagues, 2019)."], "percent_of_stacks_with_a_gap": 100.0, "channel_gap_ev": 3.137, "values": {"electron_barrier_ev": -1.946, "hole_barrier_ev": 1.793, "insulator_gap_ev": 2.984, "density_g_cm3": 5.375, "optical_permittivity": 4.199}, "standard_errors_of_sampling": {"electron_barrier_ev": 0.111, "hole_barrier_ev": 0.119, "insulator_gap_ev": 0.096, "density_g_cm3": 0.049, "optical_permittivity": 0.082}, "partly_crystallised_but_counted_with_the_rest": {"stacks": "1 of 10", "cells_of_the_glass": "0 of 6"}, "definitions": "The barrier for holes is the channel's valence edge less the insulator's, and that for electrons is the insulator's conduction edge less the channel's. By our own rule, the glass's valence edge passes over one filled level for every 20 anions, which in oxides usually puts it 0.2 to 0.7 eV under the highest, and with nitrogen can put it further. Its conduction edge passes over up to as many empty levels that are spread over fewer than ten atoms.", "run_times": ["r²SCAN and HSE06 on the channel's crystal in our DFT code (8 atoms): 8 s on 16 vCPUs (Intel Xeon).", "melt, quench and vibrations of the glass with PET-MAD, 6 runs (131 atoms): 1,532 to 5,170 s each on 4 vCPUs (AMD EPYC, Intel Xeon).", "r²SCAN relaxation of the glass in our DFT code, 6 runs (131 atoms): 187 to 1,003 s each on 16 vCPUs (AMD EPYC, Intel Xeon).", "levels of the glass in our DFT code, once with HSE06 and twice with dielectric-dependent PBE0, 6 runs (131 atoms): 828 to 1,138 s each on 16 vCPUs (Intel Xeon).", "melt and quench of the insulator on the channel with PET-MAD, 10 runs (309 atoms): 700 to 1,623 s each on 16 vCPUs (AMD EPYC, Intel Xeon).", "r²SCAN relaxation of the stack in our DFT code, 10 runs (405 atoms): 390 to 910 s each on 16 vCPUs (AMD EPYC, Intel Xeon)."]}